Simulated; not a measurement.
{"subject": "A step of wet etching: the Ge–Sn bond of GeF₃–SnH₃, attacked in water by HO₂⁻, as an oxidant, with 3 further water molecules", "context": "The cluster is a free molecule that stands for one site of GeSn, with no lattice to hold it. The etchant is met in the SC-1 clean. Clusters and etchants are crossed systematically, so this needn't be a workable etch, and one step's rate isn't a film's etch rate.", "cluster_smiles": "[F][Ge:1]([F])([F])[SnH3:2]", "etchant_smiles": "[O-:3][OH:4]", "numbered_atoms": "1 is the centre, 2 leaves it, and 3 or an atom like it attacks, and parts from 4. Protons on N, O, S and halogens are free to move, so the names are of the starting forms.", "total_charge": -1, "method": {"search": "A learned potential (OrbMol-v2), with a correction for the solvent that we fitted to DFT, searched at random for the complexes, intermediates and saddles, with protons passing directly or by way of the other molecules. It kept only paths on which the named etchant breaks the named bond, though a water may bind the centre too, and which leave the cluster's other bonds whole. So an attack by another of the molecules, on another bond or on a capping group may be faster. Most of that search ran on a quicker network that we taught to copy the potential, which then refined the lowest. A further search sought only a 1,2-shift, in which the oxidant's O binds one end of the bond, and the other end moves on to it as the oxidant splits. All structures are closed shells, so no path by way of radicals, or of the solid's own electrons and holes, was searched.", "structures_and_vibrations": "B3LYP-D4 in PySCF, in a C-PCM continuum of water with SMD's radii (but at least 2 Å for metals), then converged the lowest candidates, followed each saddle downhill to both its ends by relaxations in short steps, and gave the vibrations, by differences of its forces. Its basis is def2-SVP on H to F, and def2-TZVP on heavier atoms without the main groups' f functions, with diffuse functions on N, chalcogens and halogens. Every structure, vibration and energy here is from DFT or beyond. ", "energies": "Final energies are single points by PySCF, in the def2-TZVPD basis with density fitting, in SMD's continuum of water at 25 °C, with SMD18's radii for Br and I and at least 2 Å for each metal. Elements past Kr have def2's scalar-relativistic core potentials, and there is no other relativity, no spin–orbit coupling and no counterpoise correction. The second continuum is C-PCM, with 1.2 times the van der Waals radii (1.32 Å for H, and at least 2.4 Å for metals) and no surface tensions. The values in a vacuum are on the same structures. There most ions with two or more negative charges don't bind their last electrons, which only the basis holds in. CCSD(T) is a composite estimate of its basis limit in a vacuum, with ωB97M-V's solvation energy added: Hartree–Fock in quadruple zeta, MP2's correlation extrapolated from triple and quadruple zeta (both by PySCF), and Psi4's DLPNO-CCSD(T) less its local MP2 in triple zeta, with its normal cut-offs, but for a tight one on pairs and looser ones on triples. The bases are jun-cc-pV(n+d)Z for H, B to F and Al to Cl, cc-pwCVnZ for the d block, and aug-cc-pwCVnZ less its highest diffuse shell for the heavier p block, with core potentials from Cu on. The d block's outer cores and the heavier p block's d shells are correlated, and other cores are frozen. On 14 small reactions of ours, the local approximation was 0.014 eV (0.6% of their mean size) from canonical CCSD(T) on average, and at most 0.04 eV (3%), and bound every complex a little too weakly.", "charges_and_bond_orders": "Charges, Wiberg's bond orders (both in intrinsic atomic orbitals) and frontier levels are ωB97M-V's in SMD. Atoms are numbered by their lines in that point's own structure, and angles are in degrees.", "free_energies": "A free energy adds to each method's energy the zero-point and thermal terms of a rigid rotor and harmonic oscillator, with Grimme's free-rotor entropy for soft modes, at 1 mol/L. Each state is the lowest arrangement that was found for it, with no symmetry number or entropy of conformers, so values are for one bond. Changes of conformer and of hydrogen bonds, the moves of protons away from an intermediate's centre or within the reactants' and products' complexes, and a metal's uptake of water are all taken to be fast.", "barriers_and_rates": "The barrier is the largest rise in free energy along the path, from the separate reactants, their complex, or any intermediate that is reached before that rise's top. B3LYP-D4, with estimated thermal terms, judges which minima off the path are so reached. But where such a minimum seemed deep enough to raise the barrier, and its way in lay within about 30 kJ/mol of that top, ωB97M-V at 25 °C settles it for all methods. Every method's barrier is along the path that is lowest by ωB97M-V, which needn't be its own lowest. Rates are Eyring's, with no tunnelling or recrossing. The continuum is that of pure water at 25 °C at every temperature, which is a rough stand-in for a hot or concentrated bath, and its own entropy is counted in the energy. Bringing molecules together costs a gas's entropy here, so a barrier from the separate reactants probably grows too fast with temperature, by roughly 15 kJ/mol in 100 K, and these rates give no reliable activation energy."}, "known_errors": "These calculations missed their check against measurements, in every method. On 31 measured rates of molecules in water, ωB97M-V's barriers are 13 kJ/mol (17%) off on average, which is over a hundredfold in rate. It orders 49 of 53 clearly different pairs of molecules' rates rightly, but its differences are about as far off as the measured ones are large. Against 19 etch rates of Si, Ge and their compounds, each taken as one site's barrier, it's 27 kJ/mol (30%) off, and orders only 16 of 21 clear pairs rightly, so it doesn't predict selectivities. Its 22 activation energies are 30 kJ/mol (51%) too low on average. No molecule tested an oxidation, fluoride's attack on Si, or any bond of Si or Ge but Si–O, and nothing tested HfO₂, ZrO₂, a low-k film or any III–V compound but AlN. In our oxidations by peroxides, ωB97M-V is on average 14 kJ/mol (about 12% of the barrier) above CCSD(T) at 100 highest saddles whose O–O is over 1.7 Å, by up to 49, but on average level with it at 292 shorter ones. So a barrier with a long O–O is probably too high, and its choice between two mechanisms with unlike O–O lengths is unreliable. The products' complex is the lowest oxidised form that was found, which may lie further steps beyond the last saddle. In our own tests, three new searches in place of the one, with an earlier and less thorough way of following them up, moved 102 barriers by 4 kJ/mol (6%) on average, 13 of them by over 10, and by at most 26. Converging and vibrating the structures again in a triple-zeta basis on every atom moved 21 smaller cases' barriers by 1.2 kJ/mol (1.4%) on average, and by at most 4. The forces leave out the grid's response. Adding it, on a finer grid, moved 34 structures' free energies by 0.3 kJ/mol on average (0.4% of a typical barrier), and by at most 3.", "separate_reactants": {"about": "The zero of every level is the cluster alone at 1 mol/L, and the etchant together with its waters at 1 mol/L, each in the continuum. The etchant's waters are arranged as in a further search, for forms with fewer hydrogen bonds, whose softer vibrations lower the free energy. ", "cluster": {"centre": "Ge2", "centre's_charge": 1.38, "centre's_neighbours": [{"atoms": "Ge2–Sn5", "group": "SnH₃, which leaves", "length_ang": 2.672, "bond_order": 0.81, "charge": 0.71}, {"atoms": "Ge2–F1", "group": "F", "length_ang": 1.781, "bond_order": 0.63, "charge": -0.58, "hydrogen_bonds_accepted": 0, "angle_from_the_leaving_atom": 119}, {"atoms": "Ge2–F3", "group": "F", "length_ang": 1.781, "bond_order": 0.63, "charge": -0.58, "hydrogen_bonds_accepted": 0, "angle_from_the_leaving_atom": 119}, {"atoms": "Ge2–F4", "group": "F", "length_ang": 1.781, "bond_order": 0.63, "charge": -0.58, "hydrogen_bonds_accepted": 0, "angle_from_the_leaving_atom": 119}], "highest_filled_eV": -10.815, "lowest_empty_eV": 0.402, "imaginary_modes_counted_as_real_per_cm": ["53i"]}, "etchant_with_its_waters": {"molecules": "HO₂⁻ + 3 H₂O", "highest_filled_eV": -8.871, "imaginary_modes_counted_as_real_per_cm": ["54i"]}}, "mechanism": "oxidation in several steps", "lowest_path_found": [{"point": "the reactants' complex", "molecules": "GeSnH₃F₃ + HO₂⁻ + 3 H₂O", "free_energy_at_25_C_kJ_per_mol": {"ωB97M-V": 67.8, "PBE0-D3(BJ)": 71.5, "r²SCAN-D4": 69.9, "LC-ωPBE-D3(BJ)": 76.4, "ωB97M-V in C-PCM": 89.2}, "energy_without_thermal_terms_by_ωB97M-V_kJ_per_mol": 5.1, "centre": "Ge2", "centre's_charge": 1.36, "centre's_neighbours": [{"atoms": "Ge2–Sn5", "group": "SnH₃, which leaves", "length_ang": 2.683, "bond_order": 0.79, "charge": 0.74}, {"atoms": "Ge2–F1", "group": "F", "length_ang": 1.789, "bond_order": 0.62, "charge": -0.56, "hydrogen_bonds_accepted": 1, "angle_from_the_leaving_atom": 119}, {"atoms": "Ge2–F3", "group": "F", "length_ang": 1.786, "bond_order": 0.62, "charge": -0.56, "hydrogen_bonds_accepted": 1, "angle_from_the_leaving_atom": 119}, {"atoms": "Ge2–F4", "group": "F", "length_ang": 1.786, "bond_order": 0.62, "charge": -0.56, "hydrogen_bonds_accepted": 1, "angle_from_the_leaving_atom": 120}], "imaginary_modes_counted_as_real_per_cm": ["18i"]}, {"point": "held point 1", "what": "No lower saddle was found for this part, in which Ge2–O8 forms. In its place this is the structure relaxed with Ge2–O8 held apart, from which DFT falls to the bonded side when it's let go.", "force_left_on_that_bond_eV_per_ang": 0.11, "free_energy_at_25_C_kJ_per_mol": {"ωB97M-V": 64.2, "PBE0-D3(BJ)": 70.3, "r²SCAN-D4": 67.2, "LC-ωPBE-D3(BJ)": 70.6, "ωB97M-V in C-PCM": 85.6}, "energy_without_thermal_terms_by_ωB97M-V_kJ_per_mol": 4.8, "note": "By ωB97M-V, with the thermal terms, it lies under a neighbouring minimum, and so is no barrier from that side.", "centre": "Ge2", "centre's_charge": 1.35, "centre's_neighbours": [{"atoms": "Ge2–Sn5", "group": "SnH₃, which leaves", "length_ang": 2.669, "bond_order": 0.8, "charge": 0.71}, {"atoms": "Ge2–F1", "group": "F", "length_ang": 1.785, "bond_order": 0.62, "charge": -0.56, "hydrogen_bonds_accepted": 1, "angle_from_the_leaving_atom": 122}, {"atoms": "Ge2–F3", "group": "F", "length_ang": 1.775, "bond_order": 0.64, "charge": -0.58, "hydrogen_bonds_accepted": 0, "angle_from_the_leaving_atom": 123}, {"atoms": "Ge2–F4", "group": "F", "length_ang": 1.801, "bond_order": 0.6, "charge": -0.57, "hydrogen_bonds_accepted": 1, "angle_from_the_leaving_atom": 113}, {"atoms": "Ge2–O8", "group": "OH₂", "length_ang": 3.006, "bond_order": 0.07, "charge": -0.81, "hydrogen_bonds_accepted": 0, "angle_from_the_leaving_atom": 79}], "other_imaginary_modes_counted_as_real_per_cm": ["31i"]}, {"point": "intermediate 1", "what": "an adduct", "molecules": "GeSnH₅OF₃ + HO₂⁻ + 2 H₂O", "free_energy_at_25_C_kJ_per_mol": {"ωB97M-V": 36.2, "PBE0-D3(BJ)": 39.8, "r²SCAN-D4": 26.3, "LC-ωPBE-D3(BJ)": 42.0, "ωB97M-V in C-PCM": 25.6}, "energy_without_thermal_terms_by_ωB97M-V_kJ_per_mol": -41.8, "centre": "Ge2", "centre's_charge": 1.33, "centre's_neighbours": [{"atoms": "Ge2–Sn5", "group": "SnH₃, which leaves", "length_ang": 2.653, "bond_order": 0.84, "charge": 0.63}, {"atoms": "Ge2–F1", "group": "F", "length_ang": 1.859, "bond_order": 0.51, "charge": -0.62, "hydrogen_bonds_accepted": 1, "angle_from_the_leaving_atom": 99}, {"atoms": "Ge2–F3", "group": "F", "length_ang": 1.787, "bond_order": 0.61, "charge": -0.59, "hydrogen_bonds_accepted": 0, "angle_from_the_leaving_atom": 121}, {"atoms": "Ge2–F4", "group": "F", "length_ang": 1.802, "bond_order": 0.58, "charge": -0.57, "hydrogen_bonds_accepted": 1, "angle_from_the_leaving_atom": 136}, {"atoms": "Ge2–O10", "group": "OH₂", "length_ang": 2.174, "bond_order": 0.32, "charge": -0.72, "hydrogen_bonds_accepted": 0, "angle_from_the_leaving_atom": 90}]}, {"point": "held point 2", "what": "No lower saddle was found for this part, in which Ge2–O6 forms. In its place this is the structure relaxed with Ge2–O6 held apart, from which DFT falls to the bonded side when it's let go.", "force_left_on_that_bond_eV_per_ang": 0.04, "free_energy_at_25_C_kJ_per_mol": {"ωB97M-V": 40.3, "PBE0-D3(BJ)": 45.9, "r²SCAN-D4": 30.5, "LC-ωPBE-D3(BJ)": 48.7, "ωB97M-V in C-PCM": 25.3}, "energy_without_thermal_terms_by_ωB97M-V_kJ_per_mol": -40.8, "centre": "Ge2", "centre's_charge": 1.32, "centre's_neighbours": [{"atoms": "Ge2–Sn5", "group": "SnH₃, which leaves", "length_ang": 2.646, "bond_order": 0.84, "charge": 0.63}, {"atoms": "Ge2–F1", "group": "F", "length_ang": 1.797, "bond_order": 0.59, "charge": -0.6, "hydrogen_bonds_accepted": 0, "angle_from_the_leaving_atom": 116}, {"atoms": "Ge2–F3", "group": "F", "length_ang": 1.802, "bond_order": 0.58, "charge": -0.57, "hydrogen_bonds_accepted": 1, "angle_from_the_leaving_atom": 144}, {"atoms": "Ge2–F4", "group": "F", "length_ang": 1.856, "bond_order": 0.52, "charge": -0.62, "hydrogen_bonds_accepted": 1, "angle_from_the_leaving_atom": 100}, {"atoms": "Ge2–O6", "group": "O(O)", "length_ang": 3.009, "bond_order": 0.07, "charge": -0.59, "hydrogen_bonds_accepted": 2, "angle_from_the_leaving_atom": 75}, {"atoms": "Ge2–O8", "group": "OH₂", "length_ang": 2.218, "bond_order": 0.3, "charge": -0.73, "hydrogen_bonds_accepted": 0, "angle_from_the_leaving_atom": 89}]}, {"point": "intermediate 2", "what": "an adduct", "molecules": "GeSnH₆O₃F₃⁻ + 2 H₂O", "free_energy_at_25_C_kJ_per_mol": {"ωB97M-V": -6.6, "PBE0-D3(BJ)": -1.3, "r²SCAN-D4": -18.7, "LC-ωPBE-D3(BJ)": 0.2, "ωB97M-V in C-PCM": -33.3}, "energy_without_thermal_terms_by_ωB97M-V_kJ_per_mol": -87.9, "centre": "Ge2", "centre's_charge": 1.35, "centre's_neighbours": [{"atoms": "Ge2–Sn5", "group": "SnH₃, which leaves", "length_ang": 2.639, "bond_order": 0.85, "charge": 0.49}, {"atoms": "Ge2–F1", "group": "F", "length_ang": 1.866, "bond_order": 0.49, "charge": -0.65, "hydrogen_bonds_accepted": 0, "angle_from_the_leaving_atom": 95}, {"atoms": "Ge2–F3", "group": "F", "length_ang": 1.849, "bond_order": 0.51, "charge": -0.64, "hydrogen_bonds_accepted": 0, "angle_from_the_leaving_atom": 100}, {"atoms": "Ge2–F4", "group": "F", "length_ang": 1.852, "bond_order": 0.5, "charge": -0.6, "hydrogen_bonds_accepted": 1, "angle_from_the_leaving_atom": 169}, {"atoms": "Ge2–O6", "group": "O(O)", "length_ang": 1.96, "bond_order": 0.52, "charge": -0.52, "hydrogen_bonds_accepted": 1, "angle_from_the_leaving_atom": 91}, {"atoms": "Ge2–O10", "group": "OH₂", "length_ang": 2.234, "bond_order": 0.28, "charge": -0.72, "hydrogen_bonds_accepted": 0, "angle_from_the_leaving_atom": 91}]}, {"point": "saddle 1", "what": "Between the two ends of its descents, Ge2–O10 breaks.", "unstable_mode_per_cm": "49i", "that_mode_mostly_changes": ["Ge2–O10"], "free_energy_at_25_C_kJ_per_mol": {"ωB97M-V": -5.7, "PBE0-D3(BJ)": 0.2, "r²SCAN-D4": -14.0, "LC-ωPBE-D3(BJ)": 0.8, "ωB97M-V in C-PCM": -31.2}, "energy_without_thermal_terms_by_ωB97M-V_kJ_per_mol": -82.8, "centre": "Ge2", "centre's_charge": 1.35, "centre's_neighbours": [{"atoms": "Ge2–Sn5", "group": "SnH₃, which leaves", "length_ang": 2.638, "bond_order": 0.85, "charge": 0.54}, {"atoms": "Ge2–F1", "group": "F", "length_ang": 1.874, "bond_order": 0.49, "charge": -0.65, "hydrogen_bonds_accepted": 0, "angle_from_the_leaving_atom": 94}, {"atoms": "Ge2–F3", "group": "F", "length_ang": 1.813, "bond_order": 0.56, "charge": -0.62, "hydrogen_bonds_accepted": 0, "angle_from_the_leaving_atom": 111}, {"atoms": "Ge2–F4", "group": "F", "length_ang": 1.822, "bond_order": 0.55, "charge": -0.59, "hydrogen_bonds_accepted": 0, "angle_from_the_leaving_atom": 152}, {"atoms": "Ge2–O6", "group": "O(O)", "length_ang": 1.958, "bond_order": 0.52, "charge": -0.52, "hydrogen_bonds_accepted": 1, "angle_from_the_leaving_atom": 90}, {"atoms": "Ge2–O10", "group": "OH₂", "length_ang": 2.892, "bond_order": 0.08, "charge": -0.8, "hydrogen_bonds_accepted": 0, "angle_from_the_leaving_atom": 79}]}, {"point": "intermediate 3", "what": "an adduct", "molecules": "GeSnH₄O₂F₃⁻ + 3 H₂O", "free_energy_at_25_C_kJ_per_mol": {"ωB97M-V": -21.7, "PBE0-D3(BJ)": -19.1, "r²SCAN-D4": -29.5, "LC-ωPBE-D3(BJ)": -19.7, "ωB97M-V in C-PCM": -40.5}, "energy_without_thermal_terms_by_ωB97M-V_kJ_per_mol": -102.9, "centre": "Ge2", "centre's_charge": 1.34, "centre's_neighbours": [{"atoms": "Ge2–Sn5", "group": "SnH₃, which leaves", "length_ang": 2.623, "bond_order": 0.87, "charge": 0.54}, {"atoms": "Ge2–F1", "group": "F", "length_ang": 1.874, "bond_order": 0.49, "charge": -0.65, "hydrogen_bonds_accepted": 0, "angle_from_the_leaving_atom": 95}, {"atoms": "Ge2–F3", "group": "F", "length_ang": 1.805, "bond_order": 0.58, "charge": -0.6, "hydrogen_bonds_accepted": 0, "angle_from_the_leaving_atom": 122}, {"atoms": "Ge2–F4", "group": "F", "length_ang": 1.94, "bond_order": 0.41, "charge": -0.64, "hydrogen_bonds_accepted": 1, "angle_from_the_leaving_atom": 94}, {"atoms": "Ge2–O6", "group": "O(O)", "length_ang": 1.858, "bond_order": 0.67, "charge": -0.53, "hydrogen_bonds_accepted": 0, "angle_from_the_leaving_atom": 128}]}, {"point": "saddle 2", "what": "Between the two ends of its descents, Sn5–O6 forms, Ge2–Sn5 breaks and Ge2–O6 breaks.", "unstable_mode_per_cm": "73i", "that_mode_mostly_changes": ["Sn5–O6", "Ge2–Sn5", "Ge2–O6"], "free_energy_at_25_C_kJ_per_mol": {"ωB97M-V": 31.1, "PBE0-D3(BJ)": 30.6, "r²SCAN-D4": 11.5, "LC-ωPBE-D3(BJ)": 52.7, "ωB97M-V in C-PCM": 1.4}, "energy_without_thermal_terms_by_ωB97M-V_kJ_per_mol": -50.1, "centre": "Ge2", "centre's_charge": 1.25, "centre's_neighbours": [{"atoms": "Ge2–Sn5", "group": "SnH₃(O), which leaves", "length_ang": 2.82, "bond_order": 0.59, "charge": 0.78}, {"atoms": "Ge2–F1", "group": "F", "length_ang": 1.83, "bond_order": 0.57, "charge": -0.59, "hydrogen_bonds_accepted": 1, "angle_from_the_leaving_atom": 129}, {"atoms": "Ge2–F3", "group": "F", "length_ang": 1.849, "bond_order": 0.53, "charge": -0.64, "hydrogen_bonds_accepted": 0, "angle_from_the_leaving_atom": 117}, {"atoms": "Ge2–F4", "group": "F", "length_ang": 1.832, "bond_order": 0.56, "charge": -0.59, "hydrogen_bonds_accepted": 1, "angle_from_the_leaving_atom": 122}, {"atoms": "Ge2–O6", "group": "O(O)(Sn)", "length_ang": 2.154, "bond_order": 0.41, "charge": -0.57, "hydrogen_bonds_accepted": 0, "angle_from_the_leaving_atom": 53}], "other_changing_bonds": [{"atoms": "Sn5–O6", "length_ang": 2.301, "bond_order": 0.3}]}, {"point": "intermediate 4", "what": "an intermediate with the bond broken and nothing in its place", "molecules": "GeF₃⁻ + SnH₄O₂ + 3 H₂O", "free_energy_at_25_C_kJ_per_mol": {"ωB97M-V": -35.9, "PBE0-D3(BJ)": -21.0, "r²SCAN-D4": -29.5, "LC-ωPBE-D3(BJ)": -9.8, "ωB97M-V in C-PCM": -55.5}, "energy_without_thermal_terms_by_ωB97M-V_kJ_per_mol": -116.6, "centre": "Ge2", "centre's_charge": 0.99, "centre's_neighbours": [{"atoms": "Ge2–Sn5", "group": "SnH₃(O), which leaves", "length_ang": 5.264, "bond_order": 0, "charge": 1.05}, {"atoms": "Ge2–F1", "group": "F", "length_ang": 1.882, "bond_order": 0.56, "charge": -0.6, "hydrogen_bonds_accepted": 1, "angle_from_the_leaving_atom": 47}, {"atoms": "Ge2–F3", "group": "F", "length_ang": 1.883, "bond_order": 0.56, "charge": -0.6, "hydrogen_bonds_accepted": 1, "angle_from_the_leaving_atom": 49}, {"atoms": "Ge2–F4", "group": "F", "length_ang": 1.884, "bond_order": 0.56, "charge": -0.61, "hydrogen_bonds_accepted": 1, "angle_from_the_leaving_atom": 109}]}, {"point": "saddle 3", "what": "Between the two ends of its descents, Ge2–O6 forms, O6–O7 breaks and H18 moves from O9 to O7.", "unstable_mode_per_cm": "460i", "that_mode_mostly_changes": ["O6–O7", "Ge2–O6"], "free_energy_at_25_C_kJ_per_mol": {"ωB97M-V": 45.0, "PBE0-D3(BJ)": 35.7, "r²SCAN-D4": -10.1, "LC-ωPBE-D3(BJ)": 86.0, "ωB97M-V in C-PCM": 23.6}, "energy_without_thermal_terms_by_ωB97M-V_kJ_per_mol": -31.9, "centre": "Ge2", "centre's_charge": 1.19, "centre's_neighbours": [{"atoms": "Ge2–Sn5", "group": "SnH₃(O), which leaves", "length_ang": 3.384, "bond_order": 0.13, "charge": 0.99}, {"atoms": "Ge2–F1", "group": "F", "length_ang": 1.854, "bond_order": 0.54, "charge": -0.6, "hydrogen_bonds_accepted": 1, "angle_from_the_leaving_atom": 108}, {"atoms": "Ge2–F3", "group": "F", "length_ang": 1.848, "bond_order": 0.55, "charge": -0.6, "hydrogen_bonds_accepted": 1, "angle_from_the_leaving_atom": 125}, {"atoms": "Ge2–F4", "group": "F", "length_ang": 1.867, "bond_order": 0.52, "charge": -0.64, "hydrogen_bonds_accepted": 0, "angle_from_the_leaving_atom": 135}, {"atoms": "Ge2–O6", "group": "O(O)(Sn)", "length_ang": 2.078, "bond_order": 0.54, "charge": -0.58, "hydrogen_bonds_accepted": 0, "angle_from_the_leaving_atom": 36}], "other_changing_bonds": [{"atoms": "O6–O7", "length_ang": 1.743, "bond_order": 0.67}]}, {"point": "the products' complex", "molecules": "GeSnH₆O₃F₃⁻ + 2 H₂O", "free_energy_at_25_C_kJ_per_mol": {"ωB97M-V": -406.6, "PBE0-D3(BJ)": -380.8, "r²SCAN-D4": -409.5, "LC-ωPBE-D3(BJ)": -405.5, "ωB97M-V in C-PCM": -427.1}, "energy_without_thermal_terms_by_ωB97M-V_kJ_per_mol": -492.2, "centre": "Ge2", "centre's_charge": 1.78, "centre's_neighbours": [{"atoms": "Ge2–Sn5", "group": "SnH₃(O), which leaves", "length_ang": 3.548, "bond_order": 0, "charge": 1.06}, {"atoms": "Ge2–F1", "group": "F", "length_ang": 1.852, "bond_order": 0.49, "charge": -0.65, "hydrogen_bonds_accepted": 0}, {"atoms": "Ge2–F3", "group": "F", "length_ang": 1.867, "bond_order": 0.47, "charge": -0.63, "hydrogen_bonds_accepted": 0}, {"atoms": "Ge2–F4", "group": "F", "length_ang": 1.847, "bond_order": 0.5, "charge": -0.65, "hydrogen_bonds_accepted": 0}, {"atoms": "Ge2–O6", "group": "OH(Sn)", "length_ang": 1.976, "bond_order": 0.43, "charge": -0.83, "hydrogen_bonds_accepted": 0}, {"atoms": "Ge2–O8", "group": "OH", "length_ang": 1.843, "bond_order": 0.64, "charge": -0.93, "hydrogen_bonds_accepted": 0}, {"atoms": "Ge2–O10", "group": "OH", "length_ang": 1.867, "bond_order": 0.59, "charge": -0.87, "hydrogen_bonds_accepted": 1}], "imaginary_modes_counted_as_real_per_cm": ["11i"]}], "barrier": {"at_25_C_kJ_per_mol": {"ωB97M-V": 81.8, "PBE0-D3(BJ)": 71.5, "r²SCAN-D4": 69.9, "LC-ωPBE-D3(BJ)": 105.7, "ωB97M-V in C-PCM": 89.2}, "range_over_the_methods_kJ_per_mol": 35.8, "that_range_as_percent_of_ωB97M-V's_barrier": 44, "by_ωB97M-V_it_runs": "from intermediate 5, a side well that is reached more easily than that top, to saddle 3", "its_parts_by_ωB97M-V_kJ_per_mol": {"energy_in_a_vacuum": 83.1, "the_continuum": 0.6, "zero_point_energy": -5.4, "thermal_enthalpy": -0.9, "minus_T_times_entropy": 4.4}, "the_same_rise_by_the_structures'_B3LYP-D4_kJ_per_mol": 56.2}, "rates": [{"celsius": 25, "barrier_by_ωB97M-V_kJ_per_mol": 81.8, "log10_of_the_rate_per_second_with_1_mol_per_L_of_etchant": {"ωB97M-V": -1.5, "PBE0-D3(BJ)": 0.3, "r²SCAN-D4": 0.6, "LC-ωPBE-D3(BJ)": -5.7, "ωB97M-V in C-PCM": -2.8}}, {"celsius": 80, "barrier_by_ωB97M-V_kJ_per_mol": 82.2, "log10_of_the_rate_per_second_with_1_mol_per_L_of_etchant": {"ωB97M-V": 0.7, "PBE0-D3(BJ)": 0.9, "r²SCAN-D4": 1.1, "LC-ωPBE-D3(BJ)": -2.8, "ωB97M-V in C-PCM": -1.8}}], "another_path": {"mechanism": "oxidation in several steps", "points": ["the reactants' complex", "held point 1", "intermediate 1", {"point": "held point 3", "what": "No lower saddle was found for this part, in which Ge2–O6 forms and Ge2–O8 breaks. In its place this is the structure relaxed with Ge2–O6 held apart, from which DFT falls to the bonded side when it's let go.", "force_left_on_that_bond_eV_per_ang": 0.03, "free_energy_at_25_C_kJ_per_mol": {"ωB97M-V": 40.3, "PBE0-D3(BJ)": 46.0, "r²SCAN-D4": 30.5, "LC-ωPBE-D3(BJ)": 48.7, "ωB97M-V in C-PCM": 25.5}, "energy_without_thermal_terms_by_ωB97M-V_kJ_per_mol": -41.0, "centre": "Ge2", "centre's_charge": 1.32, "centre's_neighbours": [{"atoms": "Ge2–Sn5", "group": "SnH₃, which leaves", "length_ang": 2.645, "bond_order": 0.84, "charge": 0.63}, {"atoms": "Ge2–F1", "group": "F", "length_ang": 1.797, "bond_order": 0.59, "charge": -0.6, "hydrogen_bonds_accepted": 0, "angle_from_the_leaving_atom": 117}, {"atoms": "Ge2–F3", "group": "F", "length_ang": 1.802, "bond_order": 0.58, "charge": -0.57, "hydrogen_bonds_accepted": 1, "angle_from_the_leaving_atom": 143}, {"atoms": "Ge2–F4", "group": "F", "length_ang": 1.857, "bond_order": 0.51, "charge": -0.62, "hydrogen_bonds_accepted": 1, "angle_from_the_leaving_atom": 100}, {"atoms": "Ge2–O6", "group": "O(O)", "length_ang": 3.009, "bond_order": 0.07, "charge": -0.59, "hydrogen_bonds_accepted": 2, "angle_from_the_leaving_atom": 74}, {"atoms": "Ge2–O8", "group": "OH₂", "length_ang": 2.21, "bond_order": 0.3, "charge": -0.72, "hydrogen_bonds_accepted": 0, "angle_from_the_leaving_atom": 89}]}, "intermediate 3", "saddle 2", "intermediate 4", "saddle 3", "the products' complex"], "barrier_at_25_C_kJ_per_mol": {"ωB97M-V": 81.8, "PBE0-D3(BJ)": 71.5, "r²SCAN-D4": 69.9, "LC-ωPBE-D3(BJ)": 105.7, "ωB97M-V in C-PCM": 89.2}}, "a_third_path": {"mechanism": "oxidation in several steps", "points": ["the reactants' complex", "held point 1", "intermediate 1", "held point 2", "intermediate 2", {"point": "saddle 4", "what": "Between the two ends of its descents, Sn5–O7 forms, Ge2–Sn5 breaks, O6–O7 breaks, H17 moves from O8 to O10 and H20 moves from O10 to O6.", "unstable_mode_per_cm": "472i", "that_mode_mostly_changes": ["O6–O7", "Sn5–O7"], "free_energy_at_25_C_kJ_per_mol": {"ωB97M-V": 71.6, "PBE0-D3(BJ)": 54.2, "r²SCAN-D4": 4.5, "LC-ωPBE-D3(BJ)": 96.3, "ωB97M-V in C-PCM": 41.4}, "energy_without_thermal_terms_by_ωB97M-V_kJ_per_mol": -8.5, "centre": "Ge2", "centre's_charge": 1.48, "centre's_neighbours": [{"atoms": "Ge2–Sn5", "group": "SnH₃(O), which leaves", "length_ang": 2.75, "bond_order": 0.58, "charge": 0.57}, {"atoms": "Ge2–F1", "group": "F", "length_ang": 1.872, "bond_order": 0.48, "charge": -0.65, "hydrogen_bonds_accepted": 0, "angle_from_the_leaving_atom": 98}, {"atoms": "Ge2–F3", "group": "F", "length_ang": 1.833, "bond_order": 0.52, "charge": -0.63, "hydrogen_bonds_accepted": 0, "angle_from_the_leaving_atom": 103}, {"atoms": "Ge2–F4", "group": "F", "length_ang": 1.9, "bond_order": 0.44, "charge": -0.62, "hydrogen_bonds_accepted": 1, "angle_from_the_leaving_atom": 95}, {"atoms": "Ge2–O7", "group": "O(O)(Sn)", "length_ang": 1.886, "bond_order": 0.65, "charge": -0.59, "hydrogen_bonds_accepted": 0, "angle_from_the_leaving_atom": 63}, {"atoms": "Ge2–O8", "group": "OH₂", "length_ang": 1.955, "bond_order": 0.47, "charge": -0.68, "hydrogen_bonds_accepted": 0, "angle_from_the_leaving_atom": 163}], "other_changing_bonds": [{"atoms": "Sn5–O7", "length_ang": 2.522, "bond_order": 0.26}, {"atoms": "O6–O7", "length_ang": 1.735, "bond_order": 0.67}, {"atoms": "O8–H17", "length_ang": 1.061, "bond_order": 0.59}, {"atoms": "O10–H17", "length_ang": 1.441, "bond_order": 0.24}]}, "the products' complex"], "barrier_at_25_C_kJ_per_mol": {"ωB97M-V": 107.5, "PBE0-D3(BJ)": 75.1, "r²SCAN-D4": 69.9, "LC-ωPBE-D3(BJ)": 106.1, "ωB97M-V in C-PCM": 96.8}}, "other_minima": [{"point": "intermediate 5", "what": "an intermediate with the bond broken and nothing in its place", "molecules": "GeF₃⁻ + SnH₄O + H₂O₂ + 2 H₂O", "free_energy_at_25_C_kJ_per_mol": {"ωB97M-V": -36.8, "PBE0-D3(BJ)": -21.4, "r²SCAN-D4": -27.5, "LC-ωPBE-D3(BJ)": -12.1, "ωB97M-V in C-PCM": -54.7}, "energy_without_thermal_terms_by_ωB97M-V_kJ_per_mol": -115.5, "centre": "Ge2", "centre's_charge": 1.0, "centre's_neighbours": [{"atoms": "Ge2–Sn5", "group": "SnH₃(O), which leaves", "length_ang": 5.765, "bond_order": 0, "charge": 1.07}, {"atoms": "Ge2–F1", "group": "F", "length_ang": 1.88, "bond_order": 0.56, "charge": -0.61, "hydrogen_bonds_accepted": 1, "angle_from_the_leaving_atom": 88}, {"atoms": "Ge2–F3", "group": "F", "length_ang": 1.89, "bond_order": 0.55, "charge": -0.6, "hydrogen_bonds_accepted": 1, "angle_from_the_leaving_atom": 74}, {"atoms": "Ge2–F4", "group": "F", "length_ang": 1.882, "bond_order": 0.56, "charge": -0.6, "hydrogen_bonds_accepted": 1, "angle_from_the_leaving_atom": 18}], "imaginary_modes_counted_as_real_per_cm": ["32i"]}], "ways_into_side_wells": [{"from": "intermediate 4", "to": "an intermediate with the bond broken and nothing in its place", "point": "saddle 5", "what": "Between the two ends of its descents, Sn5–O9 forms and Sn5–O6 breaks.", "unstable_mode_per_cm": "34i", "that_mode_mostly_changes": ["Sn5–O6"], "free_energy_at_25_C_kJ_per_mol": {"ωB97M-V": 37.3, "PBE0-D3(BJ)": 51.7, "r²SCAN-D4": 39.5, "LC-ωPBE-D3(BJ)": 62.1, "ωB97M-V in C-PCM": 25.9}, "energy_without_thermal_terms_by_ωB97M-V_kJ_per_mol": -42.7, "centre": "Ge2", "centre's_charge": 0.98, "centre's_neighbours": [{"atoms": "Ge2–Sn5", "group": "SnH₃(O), which leaves", "length_ang": 7.232, "bond_order": 0, "charge": 1.07}, {"atoms": "Ge2–F1", "group": "F", "length_ang": 1.886, "bond_order": 0.55, "charge": -0.61, "hydrogen_bonds_accepted": 1, "angle_from_the_leaving_atom": 64}, {"atoms": "Ge2–F3", "group": "F", "length_ang": 1.861, "bond_order": 0.59, "charge": -0.64, "hydrogen_bonds_accepted": 0, "angle_from_the_leaving_atom": 69}, {"atoms": "Ge2–F4", "group": "F", "length_ang": 1.893, "bond_order": 0.54, "charge": -0.6, "hydrogen_bonds_accepted": 1, "angle_from_the_leaving_atom": 37}], "other_changing_bonds": [{"atoms": "Sn5–O6", "length_ang": 3.196, "bond_order": 0.06}, {"atoms": "Sn5–O9", "length_ang": 2.126, "bond_order": 0.47}], "other_imaginary_modes_counted_as_real_per_cm": ["13i"]}, {"from": "an intermediate with the bond broken and nothing in its place", "to": "intermediate 5", "point": "saddle 6", "what": "Between the two ends of its descents, H14 moves from O9 to O6 and H16 moves from O8 to O9.", "unstable_mode_per_cm": "809i", "that_mode_mostly_changes": ["O9–H16", "O8–H16", "O6–H14", "O9–H14"], "free_energy_at_25_C_kJ_per_mol": {"ωB97M-V": 16.3, "PBE0-D3(BJ)": 22.5, "r²SCAN-D4": 7.8, "LC-ωPBE-D3(BJ)": 36.0, "ωB97M-V in C-PCM": 7.9}, "energy_without_thermal_terms_by_ωB97M-V_kJ_per_mol": -47.3, "centre": "Ge2", "centre's_charge": 0.99, "centre's_neighbours": [{"atoms": "Ge2–Sn5", "group": "SnH₃(O), which leaves", "length_ang": 6.636, "bond_order": 0, "charge": 1.08}, {"atoms": "Ge2–F1", "group": "F", "length_ang": 1.886, "bond_order": 0.55, "charge": -0.61, "hydrogen_bonds_accepted": 1, "angle_from_the_leaving_atom": 66}, {"atoms": "Ge2–F3", "group": "F", "length_ang": 1.9, "bond_order": 0.53, "charge": -0.6, "hydrogen_bonds_accepted": 2, "angle_from_the_leaving_atom": 64}, {"atoms": "Ge2–F4", "group": "F", "length_ang": 1.859, "bond_order": 0.59, "charge": -0.64, "hydrogen_bonds_accepted": 0, "angle_from_the_leaving_atom": 41}], "other_changing_bonds": [{"atoms": "O6–H14", "length_ang": 1.344, "bond_order": 0.33}, {"atoms": "O8–H16", "length_ang": 1.157, "bond_order": 0.48}, {"atoms": "O9–H14", "length_ang": 1.115, "bond_order": 0.53}, {"atoms": "O9–H16", "length_ang": 1.273, "bond_order": 0.37}], "other_imaginary_modes_counted_as_real_per_cm": ["5i"]}], "net_reaction": {"about": "That bond's reaction with the neutral reagent, between separate molecules in the continuum with no explicit water, each at 1 mol/L but for water, which is pure. The path's own products may differ from these, as by taking up water. Against eight measured equilibria, ωB97M-V's net reactions are 28 kJ/mol (109%) too favourable for the four in which HF replaces a borate's OH, and 6 (47%) off on average for the rest.", "smiles": "OO + [F][Ge]([F])([F])[SnH3] >> O + [F][Ge]([F])([F])[O][SnH3]", "free_energy_at_25_C_kJ_per_mol": {"ωB97M-V": -318.7, "PBE0-D3(BJ)": -307.5, "r²SCAN-D4": -321.5, "LC-ωPBE-D3(BJ)": -325.0, "CCSD(T)": -337.5, "ωB97M-V in C-PCM": -325.7}, "energy_without_thermal_terms_by_ωB97M-V_kJ_per_mol": -332.5}, "other_saddles_or_held_points": {"about": "These are the structures' own B3LYP-D4 energies, with no thermal terms, above the reactants' complex. None is on the paths above.", "list": [{"between": ["intermediate 5", "an intermediate with the bond broken and nothing in its place"], "is_a_saddle": true, "energy_kJ_per_mol": -63.7, "changing_bonds_ang": ["Sn–O 2.18", "Sn–O 2.72"]}, {"between": ["intermediate 4", "an intermediate with the bond broken and nothing in its place"], "is_a_saddle": true, "energy_kJ_per_mol": -56.2, "changing_bonds_ang": ["O–H 1.46", "O–H 1.52", "O–H 1.06", "O–H 1.32", "O–H 1.04", "O–H 1.13"]}, {"between": ["the reactants' complex", "an intermediate with the bond whole"], "is_a_saddle": false, "energy_kJ_per_mol": 14.8, "changing_bonds_ang": ["Sn–O 3.65"]}, {"between": ["intermediate 1", "an intermediate with the bond broken and nothing in its place"], "is_a_saddle": true, "energy_kJ_per_mol": 40.6, "changing_bonds_ang": ["Ge–Sn 3.00", "Ge–O 3.03", "Sn–O 2.35"]}]}, "starts_in_the_search": 28813, "doubts": ["Some of these results are doubtful; see the notes after them."], "series": ["MF₃–M′H₃, in which what changes is the elements M and M′", "GeF₃–SnH₃ with each etchant"], "structures_ang": {"the separate cluster": ["F -0.847 2.278 -0.746", "Ge 0.200 1.126 0.120", "F 0.111 1.844 1.748", "F 1.783 1.776 -0.376", "Sn -0.265 -1.490 -0.158", "H 0.107 -1.752 -1.793", "H 0.819 -2.170 0.957", "H -1.908 -1.612 0.249"], "the reactants' complex": ["F 0.436 -0.936 -1.041", "Ge -1.283 -0.815 -0.559", "F -1.276 -2.076 0.707", "F -1.161 0.608 0.513", "Sn -3.188 -0.897 -2.446", "O 0.348 -1.686 3.047", "O 1.650 -1.563 2.359", "O 2.221 1.200 -1.566", "O 2.354 0.900 2.769", "O 1.070 2.405 0.677", "H -2.934 0.575 -3.250", "H -4.590 -0.998 -1.498", "H -2.757 -2.299 -3.296", "H -0.271 -1.815 2.306", "H 1.996 1.630 -2.406", "H 1.638 0.420 -1.522", "H 2.063 -0.064 2.595", "H 1.935 1.427 2.059", "H 0.228 1.917 0.682", "H 1.523 2.068 -0.130"], "held point 1": ["F -0.244 -1.179 -1.472", "Ge -0.189 0.358 -0.566", "F 1.188 0.040 0.509", "F 0.715 1.292 -1.813", "Sn -2.400 1.604 0.260", "O 3.801 -0.180 -1.976", "O 3.253 0.751 -2.983", "O -1.271 -1.617 1.425", "O 2.356 -2.284 -2.311", "O -0.602 0.073 3.514", "H -3.547 0.357 0.351", "H -1.921 2.271 1.745", "H -2.652 2.737 -0.982", "H 1.466 -2.010 -2.039", "H 2.383 0.983 -2.608", "H -2.228 -1.553 1.285", "H -1.093 -1.039 2.203", "H 2.936 -1.444 -2.175", "H -1.025 -0.114 4.367", "H -0.930 0.952 3.266"], "intermediate 1": ["F -1.125 -2.513 0.097", "Ge 0.100 -1.309 0.809", "F 0.719 -2.506 1.984", "F 1.172 -1.630 -0.604", "Sn -1.585 0.604 1.546", "O -0.040 0.903 -1.847", "O 0.862 0.141 -2.716", "O 1.643 1.870 -0.211", "O -2.207 -0.619 -1.885", "O 1.770 -0.082 1.466", "H -1.456 1.890 0.446", "H -3.111 -0.152 1.535", "H -1.067 1.022 3.117", "H 1.105 -0.607 -2.136", "H 0.919 1.513 -0.875", "H 1.261 2.662 0.193", "H -2.001 -1.368 -1.301", "H -1.386 -0.035 -1.845", "H 2.637 -0.514 1.384", "H 1.790 0.730 0.842"], "held point 2": ["F 1.850 0.833 -2.454", "Ge 1.049 0.262 -0.950", "F 0.595 -1.390 -1.509", "F 2.625 -0.435 -0.260", "Sn 0.526 2.111 0.869", "O -0.677 -1.102 1.103", "O -0.746 -2.487 0.626", "O -0.832 0.811 -1.988", "O -2.564 -0.020 -0.233", "O 1.637 -1.134 2.375", "H 0.190 3.510 -0.050", "H 1.969 2.251 1.764", "H -0.801 1.602 1.797", "H -0.284 -2.415 -0.231", "H -0.948 0.361 -2.841", "H -1.593 0.494 -1.395", "H -1.836 -0.468 0.350", "H -3.134 -0.739 -0.544", "H 0.733 -1.111 1.933", "H 2.239 -0.935 1.638"], "intermediate 2": ["F 0.851 0.994 -2.877", "Ge -0.246 0.136 -1.634", "F -1.000 -0.904 -2.964", "F -1.499 1.459 -1.965", "Sn 1.636 -1.494 -0.757", "O -1.488 -0.521 -0.267", "O -2.843 0.026 -0.247", "O 1.249 0.866 2.141", "O -0.880 -0.793 2.335", "O 0.442 1.748 -0.247", "H 1.090 -2.540 0.486", "H 2.974 -0.596 -0.166", "H 2.167 -2.452 -2.081", "H -2.748 0.799 -0.843", "H 2.040 0.323 1.997", "H 0.516 0.218 2.312", "H -1.128 -0.697 1.376", "H -1.604 -0.380 2.829", "H -0.277 2.378 -0.079", "H 0.749 1.429 0.652"], "saddle 1": ["F 1.176 -1.937 2.271", "Ge 0.309 -0.355 1.763", "F -0.341 -0.106 3.436", "F 1.904 0.484 2.034", "Sn -1.441 -1.597 0.229", "O -0.331 1.378 1.116", "O 0.228 2.566 1.747", "O 0.352 -0.114 -2.803", "O -0.464 2.112 -1.474", "O 1.881 -0.835 -0.617", "H -2.608 -2.267 1.293", "H -2.197 -0.516 -0.855", "H -0.641 -2.848 -0.617", "H 1.168 2.317 1.848", "H -0.401 -0.722 -2.860", "H -0.015 0.702 -2.375", "H -0.436 1.821 -0.523", "H -1.386 2.364 -1.633", "H 1.901 -1.802 -0.561", "H 1.342 -0.644 -1.421"], "intermediate 3": ["F -0.783 -2.811 -0.456", "Ge -1.392 -1.162 0.194", "F -2.959 -1.966 0.588", "F -2.119 0.390 1.102", "Sn -0.996 0.116 -2.062", "O -0.298 -1.180 1.696", "O 0.763 -2.157 1.724", "O 1.793 1.664 -0.024", "O -0.353 2.335 1.534", "O 2.289 -1.011 -0.164", "H -0.984 1.799 -1.770", "H 0.500 -0.408 -2.703", "H -2.271 -0.298 -3.127", "H 1.407 -1.780 1.060", "H 1.550 1.968 -0.911", "H 1.014 1.898 0.543", "H -0.116 2.306 2.473", "H -1.025 1.621 1.417", "H 1.885 -1.288 -1.001", "H 2.096 -0.038 -0.111"], "saddle 2": ["F -0.889 1.458 -1.943", "Ge -1.358 1.371 -0.176", "F -2.167 3.032 -0.249", "F 0.204 2.077 0.469", "Sn -2.752 -0.676 1.172", "O -0.771 -0.694 0.002", "O 0.175 -1.790 -0.305", "O 2.231 -1.168 1.354", "O 1.258 -0.331 -2.416", "O 2.628 0.966 -0.332", "H -3.961 0.399 1.790", "H -1.985 -1.412 2.514", "H -3.507 -1.769 0.096", "H 1.943 -0.821 2.212", "H 0.889 -1.636 0.372", "H 2.464 -0.367 0.818", "H 0.913 -0.979 -1.759", "H 0.544 0.333 -2.457", "H 2.279 0.524 -1.141", "H 1.861 1.486 -0.022"], "intermediate 4": ["F 0.674 -1.282 1.909", "Ge 0.633 0.078 3.209", "F 0.780 1.422 1.898", "F -1.249 0.150 3.163", "Sn 2.483 -0.082 -1.716", "O 0.488 0.309 -2.144", "O -0.173 -0.942 -2.475", "O -1.100 -1.757 -0.111", "O -0.752 1.906 -0.315", "O -2.693 0.311 0.822", "H 2.428 -1.329 -0.561", "H 2.971 1.447 -1.150", "H 3.128 -0.547 -3.224", "H -0.518 -1.249 -1.584", "H -0.403 -1.654 0.572", "H -1.778 -1.092 0.163", "H -0.348 1.313 -0.995", "H -0.175 1.791 0.470", "H -2.294 0.255 1.715", "H -2.102 0.951 0.355"], "saddle 3": ["F -1.304 1.919 0.482", "Ge -0.984 1.518 -1.301", "F -2.456 0.409 -1.431", "F -1.970 2.987 -1.898", "Sn 2.235 0.525 -1.616", "O 0.298 -0.100 -1.070", "O 0.596 -1.700 -0.446", "O -1.108 -0.035 2.419", "O 1.520 -0.844 1.937", "O -2.109 -1.705 0.395", "H 3.113 -0.908 -1.372", "H 2.611 1.777 -0.524", "H 2.131 1.010 -3.245", "H -0.349 -1.835 -0.197", "H -1.189 0.732 1.816", "H -0.159 -0.293 2.343", "H 2.073 -0.070 1.751", "H 1.247 -1.184 1.040", "H -2.360 -1.028 -0.264", "H -1.836 -1.176 1.181"], "the products' complex": ["F -0.493 2.956 -0.376", "Ge -0.899 1.343 0.439", "F -2.160 1.044 -0.905", "F -2.193 2.230 1.417", "Sn -0.348 -0.414 -2.593", "O 0.330 0.501 -0.857", "O 0.599 -2.001 1.917", "O 0.445 1.561 1.681", "O 2.368 -0.878 0.202", "O -1.331 -0.298 1.218", "H -1.509 -1.557 -2.111", "H 1.119 -1.111 -3.123", "H -0.881 0.880 -3.553", "H 0.324 -2.889 1.644", "H 1.118 0.041 -0.447", "H 0.909 2.391 1.501", "H 2.976 -0.325 0.715", "H -0.155 -1.399 1.653", "H 1.812 -1.350 0.877", "H -2.031 -0.726 0.704"], "held point 3": ["F 1.856 0.837 -2.450", "Ge 1.051 0.267 -0.948", "F 0.605 -1.388 -1.501", "F 2.630 -0.422 -0.255", "Sn 0.518 2.106 0.876", "O -0.680 -1.098 1.100", "O -0.756 -2.482 0.620", "O -0.822 0.808 -1.988", "O -2.564 -0.012 -0.238", "O 1.641 -1.150 2.364", "H 0.170 3.506 -0.037", "H 1.962 2.253 1.769", "H -0.802 1.586 1.807", "H -0.289 -2.411 -0.234", "H -0.937 0.357 -2.841", "H -1.588 0.496 -1.397", "H -1.837 -0.461 0.347", "H -3.134 -0.731 -0.548", "H 0.736 -1.119 1.926", "H 2.240 -0.942 1.627"], "saddle 4": ["F 0.166 2.472 -1.457", "Ge -0.070 0.631 -1.205", "F 0.247 0.414 -2.998", "F 0.131 -1.252 -1.051", "Sn -2.814 0.612 -1.035", "O -0.049 1.027 2.045", "O -0.831 0.815 0.511", "O 1.831 0.656 -0.746", "O 1.265 -2.762 0.846", "O 2.193 -0.268 1.545", "H -3.279 0.408 -2.693", "H -3.468 -0.712 -0.162", "H -3.520 2.077 -0.488", "H 0.581 -3.108 1.439", "H -0.683 0.494 2.552", "H 2.164 1.571 -0.763", "H 2.060 0.251 0.208", "H 0.773 -2.281 0.140", "H 1.949 -1.219 1.439", "H 1.353 0.172 1.873"], "intermediate 5": ["F -2.911 -0.300 1.087", "Ge -2.158 -1.874 1.786", "F -0.832 -0.884 2.699", "F -1.046 -2.080 0.281", "Sn 2.169 -1.247 -1.971", "O 1.059 1.263 1.004", "O 1.442 0.347 2.050", "O 0.610 -0.350 -0.993", "O -1.621 2.117 0.942", "O -1.083 1.663 -1.848", "H 2.901 -2.261 -0.812", "H 3.093 0.110 -2.419", "H 1.455 -2.084 -3.274", "H 0.586 -0.083 2.298", "H 0.011 -1.003 -0.565", "H 0.950 0.654 0.202", "H -2.111 1.274 1.041", "H -0.685 1.866 1.098", "H -0.462 0.923 -1.653", "H -1.365 1.946 -0.954"], "saddle 5": ["F 3.152 0.487 -1.785", "Ge 4.201 0.444 -0.218", "F 3.578 2.111 0.324", "F 2.826 -0.444 0.733", "Sn -2.966 0.294 0.739", "O 0.003 1.473 0.821", "O 0.486 0.415 1.725", "O -0.492 -1.939 -1.231", "O -1.405 -1.114 1.058", "O 0.401 0.532 -1.555", "H -2.635 0.994 -0.768", "H -4.263 -0.815 0.726", "H -2.858 1.242 2.138", "H 1.353 0.138 1.340", "H -0.130 -1.025 -1.449", "H -1.184 -2.108 -1.888", "H -1.107 -1.533 0.180", "H -0.574 -0.598 1.396", "H 0.245 0.913 -0.615", "H 1.372 0.530 -1.670"], "saddle 6": ["F -2.687 1.619 0.300", "Ge -1.863 2.647 1.650", "F -0.228 2.703 0.683", "F -1.322 1.128 2.575", "Sn 1.067 -3.191 0.476", "O 0.625 0.902 -2.031", "O 0.193 2.302 -2.046", "O 0.261 -1.286 0.732", "O 1.630 0.640 0.192", "O -1.468 -0.419 -1.071", "H 2.241 -3.192 1.704", "H -0.288 -4.181 0.737", "H 1.667 -3.175 -1.116", "H 1.248 0.762 -0.848", "H -0.493 -1.079 0.096", "H 0.965 -0.390 0.535", "H 1.192 1.379 0.656", "H -0.058 2.474 -1.112", "H -1.967 0.277 -0.594", "H -0.715 0.080 -1.517"]}, "notes_on_the_results": {"doubts": ["Another path's highest level is nearly as low, and its barrier differs by over 10 kJ/mol. Which of the two is taken is uncertain."]}, "run_times": ["search by a learned potential (OrbMol-v2) plus a model of solvation, 5 runs (12 to 20 atoms): 128 to 1,180 s each on 16 vCPUs (AMD EPYC).", "convergence of saddles, with the descents to their ends, by B3LYP-D4 in C-PCM water, in PySCF, 34 runs (20 atoms): 75 to 3,493 s each on 8 vCPUs (AMD EPYC, Intel Xeon).", "relaxation of the lowest candidates by B3LYP-D4 in C-PCM water, in PySCF, 12 runs (20 atoms): 87 to 1,588 s each on 8 vCPUs (AMD EPYC, Intel Xeon).", "search by a learned potential (OrbMol-v2) plus a model of solvation, 2 runs (20 atoms): 286 to 369 s each on 32 vCPUs (AMD EPYC).", "def2-TZVPD single points in PySCF, in four functionals in SMD water, and in ωB97M-V also in C-PCM and a vacuum, 24 runs (3 to 20 atoms): 18 to 939 s each on 4 vCPUs (AMD EPYC, Intel Xeon).", "vibrations by B3LYP-D4 in C-PCM water, in PySCF, 16 runs (20 atoms): 408 to 715 s each on 16 vCPUs (AMD EPYC, Intel Xeon).", "search by a learned potential (OrbMol-v2) plus a model of solvation, 4 runs (3 to 9 atoms): 10 to 142 s each on 4 vCPUs (AMD EPYC).", "relaxation of the lowest candidates by B3LYP-D4 in C-PCM water, in PySCF, 6 runs (3 to 12 atoms): 17 to 351 s each on 4 vCPUs (AMD EPYC).", "vibrations by B3LYP-D4 in C-PCM water, in PySCF, 6 runs (3 to 12 atoms): 7 to 170 s each on 4 vCPUs (AMD EPYC).", "search by a learned potential (OrbMol-v2) plus a model of solvation, with no result as it stopped with an error: 42 s on 16 vCPUs (Intel Xeon)."]}